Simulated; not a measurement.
{"formula": "NaGaO2", "space_group": "Pna2_1", "property": "piezoelectric response", "method": {"name": "r²SCAN, from the Berry phases and stresses of strained cells, the Born charges and the vibrations at Γ, at 0 K", "program": "dft", "known_error": "In our tests of r²SCAN on three crystals like wurtzite, d₃₃ was 2 to 20% from the measured one, and a soft crystal's coefficients, or those whose electrons' and atoms' parts largely cancel, can be much further off."}, "notes": ["The coefficients are the independent ones of one domain, in Voigt's notation, with x along a and y in the plane of a and b. e is for a held strain, and d for a free crystal. Both change sign in the inverted crystal.", "The remaining notes are on the crystal's structure and ground state.", "The gap in r²SCAN is typically 20 to 30% too narrow, by our tests."], "values": {"largest_longitudinal_e_C_per_m2": 1.03, "largest_longitudinal_d_pC_per_N": 16.4, "largest_shear_d_pC_per_N": 24.7, "size_of_hydrostatic_d_pC_per_N": 4.7, "largest_longitudinal_g_mV_m_per_N": 195, "largest_thickness_coupling_k2_percent": 13.0, "largest_shear_thickness_coupling_k2_percent": 22.6, "largest_clamped_film_e31f_C_per_m2": 1.2, "largest_harvesting_figure_GPa": 20.8, "e_C_per_m2": {"e15": -0.33, "e24": -0.32, "e31": -0.3, "e32": -0.57, "e33": 1.03}, "d_pC_per_N": {"d15": -12.6, "d24": -6.4, "d31": 2.3, "d32": -13.9, "d33": 16.4}, "elastic_constants_GPa": {"C11": 119, "C12": 86.8, "C13": 38.9, "C22": 140, "C23": 71.9, "C33": 119, "C44": 49.8, "C55": 26.3, "C66": 50.5}}, "structure": {"cell": {"a": 5.516, "b": 7.189, "c": 5.284}, "sites": [["Na", "4a", 0.0673, 0.1225, 0], ["Ga", "4a", 0.0639, 0.6262, 0.0159], ["O", "4a", 0.0398, 0.5888, 0.3617], ["O", "4a", 0.1124, 0.1632, 0.4353]], "relaxed_in": "r²SCAN", "starting_structure": "a measured one from the Crystallography Open Database"}, "ground_state": {"method": "r²SCAN", "program": "dft", "energy_above_hull_meV_per_atom": 0, "magnetic_order": "none"}, "notes_on_the_results": {"notes": ["The longitudinal e is largest in size along c, at +1.03 C/m². Of that, −0.30 comes from the electrons with the atoms held, and +1.33 from the atoms' shifts.", "A plate's most nearly longitudinal thickness vibration has a coupling k² of up to 13.0%, with the plate's normal along c. Along it, the static permittivity with the cell held is 6.8, and the stiffness against stretching is 119 GPa. A shear thickness vibration's k² is up to 22.6%, with the normal along (x, y, z) = (0.00, 0.56, 0.83). Its motion is along (x, y, z) = (0.00, 0.78, −0.63), with an e of 0.70 C/m² in size and a stiffness at zero field of 30.2 GPa. The static permittivity along that normal is 6.3.", "In a film that its substrate holds in the plane, the transverse coefficient e₃₁,f, which is the charge on its faces for a stretch in the plane, is up to 1.20 C/m² in size, with the film's normal along c. With that normal, e₃₁,f is −1.20 C/m² for a stretch along (x, y, z) = (0.00, 1.00, 0.00), against −0.64 for one across that. Of the −1.20, +0.40 comes from the electrons with the atoms held, and −1.60 from the atoms' shifts. The harvesting figure e₃₁,f²/ε is up to 20.8 GPa, with the normal along c, where the film's relative permittivity is 7.8.", "In size, the largest longitudinal d is 16.4 pC/N, along c. The largest voltage coefficient g of a plate with electrodes on its faces, which is d over the free crystal's permittivity, both along its normal, is 195 mV m/N, along c. The largest shear coefficient of any cut is 24.7 pC/N in size, with the field along (x, y, z) = (0.00, 0.55, 0.83), and the shear in a plane that contains the field. The hydrostatic coefficient, which is the polarisation that an equal pressure on all sides gives, is 4.7 pC/N in size. For a field along the polar axis, in whichever sense gives the larger result, the least of the three principal strain coefficients is −13.9 pC/N."]}, "run_times": {"this_property": ["r²SCAN DFPT Γ-point phonons, permittivity and Born charges with their ground state (16 atoms, 48 k-points, further k-points of its own for the field's response): 1.7 min on 4 vCPUs (Intel Xeon 6975P-C).", "r²SCAN single point with Berry-phase polarisation, 7 runs (16 atoms, 100 k-points): 14 to 25 s each on 4 vCPUs (AMD EPYC), summing to 2.5 min.", "Together these used 17 vCPU-minutes."]}}